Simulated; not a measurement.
{"formula": "Fe3CoP2", "space_group": "Pmc2_1", "property": "orbital make-up of the electronic states", "method": {"name": "r²SCAN, with Löwdin's projections of the states", "program": "our DFT code", "known_error": "In our tests on 61 crystals, our DFT code and VASP agreed within 0.05 eV on a centre and 1 point on a share nine times in ten, but another choice of orbitals often changes a share by 10 to 60% of itself, and typically moves a centre by 0.1 eV, or by 0.3 for an early metal's d and 0.7 for a metal's p."}, "notes": ["Our DFT code projects the states on free atoms' orbitals, made orthogonal by Löwdin's method, and our own script averages over energy, so counts and shares are approximate.", "A shell's centre is the mean energy of the middle 80% of its filled states, over all its element's atoms, and its marks are the means around their 10% and 90% points. Its count includes its share of the bonds, so a formally empty shell has one too.", "Energies are from the Fermi level, and states are counted down to −12 eV, or −17 for P 3p. A shell may have gaps between its marks, so its centre is a mean and needn't be a level. Weight in a distant band can pull a mark far out, and the centre too.", "Densities of states are of both spins, and are converged to about 5%, except beside narrow peaks and in dips. Those at the Fermi level are averaged over about 0.1 eV, so beside a steep edge they take in its tail.", "The rest of the states lies in shells that aren't named, such as most elements' outer s, or in no orbital, as between the atoms. Most metals' empty p shells aren't projected on, so their neighbours' counts and shares take in part of that weight.", "The remaining notes are on the crystal's structure and ground state.", "r²SCAN puts the magnetic metals Cr, Fe and Co too low in energy beside many of their compounds, so one that has been made can seem unstable, most of all where that element is among its competing phases.", "r²SCAN can give a metal moments that are too large, or that the real one lacks, and can choose the wrong order."], "structure": {"cell": {"a": 3.459, "b": 6.46, "c": 5.877}, "sites": [["Fe", "2a", 0, 0.085, 0], ["Fe", "2a", 0, 0.3149, 0.3784], ["Fe", "2b", 0.5, 0.1855, 0.6724], ["Co", "2b", 0.5, 0.4083, 0.0505], ["P", "2a", 0, 0.3816, 0.7448], ["P", "2b", 0.5, 0.1309, 0.2951]], "relaxed_in": "r²SCAN", "starting_structure": "a guess, made by putting other elements into another crystal's structure, and relaxing or resizing it with learned potentials"}, "values": {"filled_shells": {"Fe 3d": {"electrons_per_atom": 6.9, "centre_eV": -2.45, "lower_mark_eV": -5.3, "upper_mark_eV": -0.6}, "Co 3d": {"electrons_per_atom": 7.8, "centre_eV": -2.16, "lower_mark_eV": -4.6, "upper_mark_eV": -0.6}, "P 3p": {"electrons_per_atom": 3.7, "centre_eV": -5.62, "lower_mark_eV": -7.6, "upper_mark_eV": -2.9}}, "states_at_the_fermi_level_per_eV_per_atom": 0.18, "mean_states_per_eV_per_atom_in_ranges_from_the_fermi_level": {"−1.5 to 0 eV": 1.18, "−0.3 to 0 eV": 0.37, "0 to 0.3 eV": 0.19, "0 to 1.5 eV": 0.71}, "shares_at_the_fermi_level_percent": {"Fe 3d": 60, "Co 3d": 26, "P 3p": 7, "the rest": 7}, "states_at_the_fermi_level_per_eV_per_atom_of_its_element": {"Fe 3d": 0.22, "Co 3d": 0.29, "P 3p": 0.037}}, "ground_state": {"method": "r²SCAN", "program": "our DFT code", "energy_above_hull_meV_per_atom": 75, "magnetic_order": "ferromagnetic"}, "notes_on_the_results": {"notes": ["Within 1.5 eV of the Fermi level the density of states, per eV and atom and averaged over about 0.1 eV, is highest (1.71) at −0.60 eV. Within 1.5 eV of the Fermi level it is lowest (0.13) at +0.10 eV.", "The remaining notes are on the crystal's structure and ground state.", "Another structure of this formula, one from our own calculations in space group Pmc2_1 too but with its atoms arranged differently, lies 72 meV per atom below the crystal."]}, "run_times": {"this_property": ["Our DFT code, r²SCAN single point with density of states (12 atoms, 360 k-points, 2,090-point k-mesh for the density of states, spin-polarised): 2.5 min on 16 vCPUs (AMD EPYC)."]}}